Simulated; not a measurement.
{"material": "amorphous Al₈₂Si₁₈ oxide", "family": "amorphous high-κ oxides", "design": {"base": "Al", "second": "Si", "second_percent": 18, "third": null, "third_percent": 0, "fourth": null, "fourth_percent": 0, "nitrogen": 0}, "nominal_atomic_percent": {"Al": 31.66, "O": 61.39, "Si": 6.95}, "method": "One cell of this glass, which learned potentials quenched from the melt and DFT then relaxed. One cell's values scatter about the glass's. Springs kept the hot anions from pairing. So fast a quench leaves more disorder than a real glass has, and the composition may really crystallise or unmix. VASP then calculated the cells in r²SCAN+rVV10 at one k-point, without spin. A cell counts as relaxed if no force is over 0.15 eV/Å. A learned potential proposes how the ions follow a strain or a field, and directions in which it slides are pinned. That can leave one cell's modulus a fifth too high. The moduli are Voigt's averages, an upper bound. Neighbours are counted within 1.32 times the cation's usual distance to its three nearest anions, and their means are over the cations. The mean bond length averages each kind of bond's median. The formation energy is from the elements' crystals and molecules, whose runs had their own cutoff and k-meshes, with no correction. The electrons' responses are plain r²SCAN's. The spectrum is of independent electrons on a finer mesh, with the empty bands raised by HSE06's shift. Tauc's line is fitted where α is 30,000 to 200,000 per cm, and no gap is given where it ends well below the cells' lowest transitions. The index is at 633 nm, from ε∞ in a finite field, with that spectrum's dispersion.", "check_against_measurements": {"summary": "Against measurements on dense films and bulk glasses of oxides and oxynitrides, this method's mean error, and its root-mean-square error in a change, were: density 1% low and 5% (45 cases); Young's modulus 18% low and 21% (29 cases); index 1% high and 3% (34 cases); dielectric constant κ 3% low and 37% (76 cases); Tauc gap 13% low and 23% (31 cases, and 1 with no value). Over amorphous materials of all sorts, they were 1% high and 2% for 50 bond lengths, and 1% high and 13% for 53 coordination numbers. No formation energy or thermal conductivity was compared.", "properties": {"density": {"bar": "met", "least_change_taken_as_resolved": "12%"}, "Young's modulus": {"bar": "missed, with an error in a change of 21% (23% among films), against a bar of 11% and 64% for predicting no change", "least_change_taken_as_resolved": "26%"}, "refractive index": {"bar": "missed, with an error in a change of 4.1% among films, against a bar of 3.5% and 19% for predicting no change", "least_change_taken_as_resolved": "7%"}, "dielectric constant κ": {"bar": "missed, with an error in a change of 37% (45% among films), against a bar of 15% and 90% for predicting no change", "least_change_taken_as_resolved": "57%"}, "Tauc gap": {"bar": "missed, with an error in a change of 23%, against a bar of 9% and 39% for predicting no change", "least_change_taken_as_resolved": "26%"}, "mean bond length": {"bar": "missed, with an error in a change of 2.7% among films, against a bar of 2% and 22% for predicting no change", "least_change_taken_as_resolved": "4%"}, "mean coordination number": {"bar": "missed, with an error in a change of 13% (15% among films), against a bar of 10% and 69% for predicting no change", "least_change_taken_as_resolved": "17%"}}}, "atoms_in_the_cell": {"Al": 32, "O": 62, "Si": 7}, "density_g_per_cm3": 2.875, "youngs_modulus_gpa": 113.008, "mean_coordination": 4.359, "mean_bond_length_angstrom": 1.775, "formation_energy_ev_per_atom": -3.136, "static_dielectric_constant": 6.58, "refractive_index": 1.618, "tauc_gap_ev": 5.798, "bulk_modulus_gpa": 91.259, "shear_modulus_gpa": 43.679, "electronic_dielectric_constant": 2.581, "hse06_gap_between_levels_at_gamma_ev": 5.79, "failures": [], "structure_from_the_learned_potential": {"cubic_cell_side_angstrom": 10.596, "positions_angstrom": {"Al": [[7.972, 1.77, 1.525], [2.583, 0.255, 5.6], [4.467, 8.547, 4.213], [6.323, 1.537, 8.216], [4.501, 3.023, 6.008], [8.047, 7.346, 1.697], [1.148, 10.578, 0.567], [5.578, 3.62, 0.775], [3.005, 1.407, 2.685], [8.044, 5.205, 7.644], [6.613, 9.701, 10.39], [3.83, 9.375, 1.359], [5.607, 0.655, 5.3], [9.165, 5.604, 4.084], [2.77, 8.641, 6.98], [0.354, 10.099, 8.092], [0.05, 6.855, 6.941], [8.871, 0.574, 9.884], [8.783, 3.435, 10.221], [6.019, 5.835, 5.401], [10.395, 6.293, 1.071], [4.907, 4.671, 8.09], [3.929, 10.26, 9.456], [9.53, 2.318, 7.528], [2.377, 5.568, 7.494], [9.091, 7.97, 9.084], [6.616, 3.656, 3.868], [4.019, 4.276, 3.366], [4.429, 7.455, 9.477], [8.222, 10.596, 6.543], [9.213, 8.422, 4.779], [7.103, 9.564, 2.975]], "O": [[9.416, 1.948, 0.481], [0.355, 2.498, 6.417], [0.427, 9.979, 2.006], [4.209, 2.601, 0.617], [3.226, 2.8, 3.644], [2.979, 1.163, 9.301], [3.162, 5.562, 2.717], [8.116, 9.468, 9.308], [7.008, 6.016, 1.101], [3.569, 8.15, 2.635], [3.768, 8.818, 8.387], [5.446, 4.701, 9.931], [1.974, 0.457, 3.944], [7.238, 3.129, 0.616], [8.174, 8.225, 3.378], [9.31, 6.192, 2.45], [8.04, 1.965, 8.731], [10.523, 9.553, 4.575], [5.767, 9.856, 4.153], [1.328, 6.932, 1.48], [7.475, 0.483, 0.46], [0.063, 0.005, 9.786], [8.523, 1.432, 5.505], [1.962, 1.516, 1.156], [9.261, 7.408, 0.199], [5.283, 7.232, 4.862], [4.161, 0.195, 2.269], [4.948, 4.486, 4.905], [9.799, 6.843, 5.259], [7.431, 5.183, 4.476], [1.873, 7.198, 6.796], [2.039, 3.525, 10.046], [6.253, 7.138, 9.397], [5.967, 2.298, 4.827], [10.193, 3.279, 8.948], [5.488, 2.965, 7.623], [9.598, 0.484, 7.575], [5.539, 3.985, 2.487], [3.976, 1.255, 5.897], [8.969, 3.966, 6.777], [3.916, 6.165, 8.311], [1.763, 10.191, 7.04], [8.225, 9.014, 6.021], [3.709, 6.865, 0.384], [4.919, 9.095, 10.579], [10.542, 8.411, 8.097], [3.421, 9.252, 5.44], [6.955, 8.788, 1.394], [10.278, 4.697, 0.285], [10.118, 4.188, 4.397], [5.594, 0.367, 9.275], [7.966, 0.502, 3.004], [10.298, 1.428, 3.512], [6.528, 0.45, 6.804], [0.764, 5.147, 6.533], [7.895, 4.887, 9.4], [8.073, 2.849, 3.129], [9.038, 6.612, 7.854], [1.19, 5.606, 8.884], [2.575, 9.666, 0.158], [6.366, 5.41, 7.098], [3.445, 4.166, 7.006]], "Si": [[6.692, 5.798, 10.163], [8.777, 1.614, 3.961], [0.449, 10.574, 3.477], [0.695, 4.297, 9.64], [2.838, 2.214, 10.496], [2.895, 6.785, 1.752], [10.495, 3.945, 5.92]]}}, "structure_relaxed_by_dft": {"cubic_cell_side_angstrom": 10.583, "positions_angstrom": {"Al": [[7.966, 1.77, 1.527], [2.572, 0.264, 5.598], [4.458, 8.541, 4.206], [6.312, 1.54, 8.21], [4.498, 3.021, 5.998], [8.03, 7.337, 1.696], [1.139, 10.561, 0.573], [5.574, 3.612, 0.773], [2.996, 1.407, 2.685], [8.036, 5.193, 7.629], [6.6, 9.695, 10.375], [3.837, 9.368, 1.355], [5.599, 0.654, 5.294], [9.159, 5.591, 4.072], [2.774, 8.631, 6.965], [0.359, 10.085, 8.088], [0.056, 6.847, 6.931], [8.859, 0.57, 9.876], [8.78, 3.435, 10.214], [6.018, 5.835, 5.395], [10.38, 6.294, 1.064], [4.901, 4.666, 8.079], [3.918, 10.255, 9.443], [9.518, 2.308, 7.512], [2.376, 5.564, 7.481], [9.07, 7.958, 9.059], [6.605, 3.653, 3.866], [4.012, 4.275, 3.365], [4.431, 7.452, 9.464], [8.205, 10.573, 6.554], [9.197, 8.407, 4.782], [7.092, 9.552, 2.969]], "O": [[9.41, 1.944, 0.481], [0.366, 2.482, 6.409], [0.418, 9.96, 2.01], [4.205, 2.597, 0.605], [3.218, 2.8, 3.641], [2.955, 1.164, 9.277], [3.155, 5.561, 2.72], [8.1, 9.458, 9.291], [6.988, 6.01, 1.104], [3.57, 8.145, 2.629], [3.77, 8.814, 8.372], [5.443, 4.689, 9.914], [1.974, 0.453, 3.936], [7.237, 3.132, 0.616], [8.165, 8.214, 3.376], [9.297, 6.181, 2.44], [8.027, 1.959, 8.715], [10.506, 9.54, 4.586], [5.76, 9.846, 4.149], [1.324, 6.938, 1.474], [7.462, 0.484, 0.465], [0.059, 10.579, 9.781], [8.517, 1.422, 5.517], [1.955, 1.511, 1.159], [9.24, 7.397, 0.188], [5.27, 7.223, 4.852], [4.162, 0.207, 2.257], [4.953, 4.481, 4.896], [9.789, 6.827, 5.247], [7.428, 5.179, 4.469], [1.874, 7.19, 6.78], [2.03, 3.53, 10.049], [6.255, 7.129, 9.376], [5.967, 2.295, 4.826], [10.182, 3.267, 8.933], [5.48, 2.963, 7.614], [9.589, 0.48, 7.572], [5.529, 3.975, 2.484], [3.972, 1.256, 5.888], [8.959, 3.95, 6.763], [3.913, 6.159, 8.305], [1.762, 10.176, 7.034], [8.212, 8.99, 6.032], [3.715, 6.852, 0.382], [4.913, 9.078, 10.556], [10.527, 8.4, 8.083], [3.411, 9.248, 5.427], [6.94, 8.776, 1.389], [10.251, 4.693, 0.283], [10.112, 4.176, 4.383], [5.576, 0.381, 9.273], [7.961, 0.499, 3.007], [10.286, 1.427, 3.517], [6.515, 0.449, 6.801], [0.767, 5.135, 6.528], [7.89, 4.874, 9.385], [8.06, 2.847, 3.129], [9.032, 6.594, 7.843], [1.186, 5.609, 8.871], [2.575, 9.661, 0.163], [6.361, 5.401, 7.088], [3.441, 4.165, 6.988]], "Si": [[6.688, 5.788, 10.148], [8.765, 1.615, 3.968], [0.446, 10.559, 3.482], [0.688, 4.297, 9.625], [2.827, 2.214, 10.481], [2.895, 6.782, 1.748], [10.492, 3.931, 5.907]]}}, "run_times": ["melt and quench on the learned potential PET-MAD-S 1.6, 6 runs (101 atoms): 2,700 to 3,076 s each on 4 vCPUs (Intel Xeon).", "r²SCAN+rVV10 relaxation in VASP, 6 runs (101 atoms): 212 to 840 s each on 16 vCPUs (AMD EPYC, Intel Xeon).", "r²SCAN response to a field in VASP, 4 runs (101 atoms): 374 to 779 s each on 16 vCPUs (AMD EPYC, Intel Xeon).", "r²SCAN+rVV10 force constants in VASP, 4 runs (101 atoms): 331 to 630 s each on 16 vCPUs (AMD EPYC, Intel Xeon).", "r²SCAN+rVV10 elastic constants in VASP, 6 runs (101 atoms): 494 to 608 s each on 16 vCPUs (AMD EPYC, Intel Xeon).", "HSE06 levels in VASP, 4 runs (101 atoms): 82 to 126 s each on 16 vCPUs (AMD EPYC, Intel Xeon).", "r²SCAN optical spectrum in VASP, 4 runs (101 atoms): 246 to 565 s each on 16 vCPUs (AMD EPYC, Intel Xeon)."]}